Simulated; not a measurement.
{"formula": "Sc6CO2N2", "space_group": "C2/m", "property": "orbital make-up of the electronic states", "method": {"name": "r²SCAN, with Löwdin's projections of the states", "program": "our DFT code", "known_error": "In our tests on 61 crystals, our DFT code and VASP agreed within 0.05 eV on a centre and 1 point on a share nine times in ten, but another choice of orbitals often changes a share by 10 to 60% of itself, and typically moves a centre by 0.1 eV, or by 0.3 for an early metal's d and 0.7 for a metal's p."}, "notes": ["Our DFT code projects the states on free atoms' orbitals, made orthogonal by Löwdin's method, and our own script averages over energy, so counts and shares are approximate.", "A shell's centre is the mean energy of the middle 80% of its filled states, over all its element's atoms, and its marks are the means around their 10% and 90% points. Its count includes its share of the bonds, so a formally empty shell has one too.", "What a shell has below the lowest energy that is counted, as in the 2s bands of N, O and F, is left out, so its count can be short.", "Energies are from the Fermi level, and states are counted down to −12 eV. A shell may have gaps between its marks, so its centre is a mean and needn't be a level. Weight in a distant band can pull a mark far out, and the centre too.", "Densities of states are of both spins, and are converged to about 5%, except beside narrow peaks and in dips. Those at the Fermi level are averaged over about 0.1 eV, so beside a steep edge they take in its tail.", "The rest of the states lies in shells that aren't named, such as most elements' outer s, or in no orbital, as between the atoms. Most metals' empty p shells aren't projected on, so their neighbours' counts and shares take in part of that weight.", "The d shell of Sc is wide enough to take in part of the neighbours' states, so its weight in the filled states and at the Fermi level can be too high."], "structure": {"cell": {"a": 5.544, "b": 9.63, "c": 5.532, "beta": 109.49}, "sites": [["Sc", "4i", 0.2477, 0, 0.7646], ["Sc", "8j", 0.2404, 0.1721, 0.2389], ["C", "2a", 0, 0, 0], ["O", "4h", 0, 0.1667, 0.5], ["N", "4g", 0, 0.333, 0]], "relaxed_in": "r²SCAN", "starting_structure": "a calculated one from the Alexandria database"}, "values": {"filled_shells": {"Sc 3d": {"electrons_per_atom": 1.6, "centre_eV": -3.26, "lower_mark_eV": -6.9, "upper_mark_eV": -0.4}, "C 2p": {"electrons_per_atom": 3.5, "centre_eV": -2.71, "lower_mark_eV": -3.9, "upper_mark_eV": -2.3}, "O 2p": {"electrons_per_atom": 5.0, "centre_eV": -6.33, "lower_mark_eV": -6.9, "upper_mark_eV": -5.1}, "N 2p": {"electrons_per_atom": 4.2, "centre_eV": -4.29, "lower_mark_eV": -5.1, "upper_mark_eV": -3.4}}, "states_at_the_fermi_level_per_eV_per_atom": 0.28, "mean_states_per_eV_per_atom_in_ranges_from_the_fermi_level": {"−1.5 to 0 eV": 0.24, "−0.3 to 0 eV": 0.27, "0 to 0.3 eV": 0.34, "0 to 1.5 eV": 0.38}, "shares_at_the_fermi_level_percent": {"Sc 3d": 90, "O 2p": 2, "N 2p": 2, "C 2p": 1, "the rest": 4}, "states_at_the_fermi_level_per_eV_per_atom_of_its_element": {"Sc 3d": 0.46, "C 2p": 0.042, "O 2p": 0.036, "N 2p": 0.031}}, "ground_state": {"method": "r²SCAN", "program": "our DFT code", "energy_above_hull_meV_per_atom": 13, "magnetic_order": "none"}, "notes_on_the_results": {"notes": ["Within 1.5 eV of the Fermi level the density of states, per eV and atom and averaged over about 0.1 eV, is highest (0.62) at −1.10 eV. It stays above half of that from −1.28 to −0.98 eV. Within 1.5 eV of the Fermi level it is lowest (0.021) at the lower end of that range."]}, "run_times": {"this_property": ["Our DFT code, r²SCAN single point with density of states (11 atoms, 448 k-points, 2,548-point k-mesh for the density of states): 33 s on 16 vCPUs (AMD EPYC)."]}}